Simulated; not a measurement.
{"formula": "BaBiZnF7", "space_group": "P2_1/c", "property": "effective masses", "method": {"name": "r²SCAN without spin–orbit coupling or phonons, as the bare bands' conductivity masses, averaged over each edge's carriers at 300 K", "program": "The DFT code and BoltzTraP2 26.3.1"}, "notes": ["A carrier's mass is the harmonic mean over directions.", "The distance to the next band is the least at one k-point, among the states within 0.1 eV of the edge.", "A density-of-states mass gives the effective density of states at 300 K, and can lie under the conductivity mass where a band isn't parabolic.", "Spin–orbit coupling on its heavy atoms can change the masses markedly.", "Coordinates of k are in the reciprocal axes of the conventional cell.", "The remaining notes are on the crystal's structure and ground state.", "Without spin–orbit coupling, the gap in r²SCAN of a compound of Pb, Bi or Po can be far wider than the real one, as it is in PbTe and Bi₂Te₃.", "With spin–orbit coupling a gap in r²SCAN is usually too narrow, so it needn't be nearer the real one than the gap without."], "caution": "Some of these results are doubtful; see the notes after them.", "values": {"electron_mass_mₑ": 2.4, "electron_masses_by_direction_mₑ": {"at 3° from a": 1.3, "along b": 2.8, "at 3° from the normal to the ab plane": 7.0}, "electron_density_of_states_mass_mₑ": 3.9, "effective_density_of_conduction_states_at_300_K_per_cm3": 1.9e+20, "conduction_bottom_at": "zone-boundary point k = (0.5, 0.5, 0)", "distance_to_the_next_conduction_band_eV": 0.0, "hole_mass_mₑ": 9.6, "hole_masses_by_direction_mₑ": {"at 6° from c": 6.2, "along b": 8.6, "at 6° from the normal to the bc plane": 27}, "hole_density_of_states_mass_mₑ": 8.6, "effective_density_of_valence_states_at_300_K_per_cm3": 6.3e+20, "valence_top_at": "zone-boundary point k = (0.5, 0, 0)", "distance_to_the_next_valence_band_eV": 0.0}, "structure": {"cell": {"a": 5.61, "b": 10.95, "c": 9.645, "beta": 93.61}, "sites": [["Ba", "4e", 0.2499, 0.1564, 0.0274], ["Bi", "4e", 0.2734, 0.5766, 0.1365], ["Zn", "4e", 0.2109, 0.6485, 0.7893], ["F", "4e", -0.0002, 0.2059, 0.2761], ["F", "4e", 0.0946, 0.5513, 0.6335], ["F", "4e", 0.0833, 0.1142, 0.5912], ["F", "4e", 0.3187, 0.7289, 0.9705], ["F", "4e", 0.3518, 0.0048, 0.3865], ["F", "4e", 0.3934, 0.5173, 0.3484], ["F", "4e", 0.4843, 0.7564, 0.7244]], "relaxed_in": "r²SCAN", "starting_structure": "a calculated one from the Materials Project"}, "ground_state": {"method": "r²SCAN", "program": "dft", "energy_above_hull_meV_per_atom": 31, "magnetic_order": "none"}, "notes_on_the_results": {"notes": ["Two bands meet at the conduction bottom, to within 5 meV.", "The remaining notes are on the crystal's structure and ground state.", "The crystal's relaxation moved far from the starting structure.", "The ground state's band edges weren't searched for again with spin–orbit coupling, so its gap with that may be too wide."], "on_the_method": {"known_error": "We have no test on bands as narrow as its holes', whose masses depend strongly on the functional, and whose real carriers often hop as small polarons."}}, "run_times": {"this_property": ["r²SCAN single point with band energies, 6 runs (40 atoms, 20 k-points): from 11 s (bands at 1 k-point) to 4.3 min (bands at 320 k-points) on 16 vCPUs, summing to 11 min.", "BoltzTraP2, band interpolation and Boltzmann transport (40 atoms, 12 bands, 409 irreducible k-points): 5 s on 4 vCPUs (Intel Xeon).", "Together these used 2.9 vCPU-hours."]}}